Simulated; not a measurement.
{"formula": "ZnGa2Te2Se2", "space_group": "P1", "property": "piezoelectric response", "method": {"name": "r²SCAN+rVV10, from the Berry phases and stresses of strained cells, the Born charges and the vibrations at Γ, at 0 K, with the response to a field in r²SCAN", "program": "dft", "known_error": "In our tests of r²SCAN on three crystals like wurtzite, d₃₃ was 2 to 20% from the measured one, and a soft crystal's coefficients, or those whose electrons' and atoms' parts largely cancel, can be much further off."}, "notes": ["The coefficients are the independent ones of one domain, in Voigt's notation, with x along a and y in the plane of a and b. e is for a held strain, and d for a free crystal. Both change sign in the inverted crystal.", "The values leave out spin–orbit coupling.", "The remaining notes are on the crystal's structure and ground state.", "The gap in r²SCAN+rVV10 is typically 20 to 30% too narrow, by our tests.", "With spin–orbit coupling a gap in r²SCAN+rVV10 is usually too narrow, so it needn't be nearer the real one than the gap without."], "caution": "Some of these results are doubtful; see the notes after them.", "values": {"largest_longitudinal_e_C_per_m2": 0.11, "largest_longitudinal_d_pC_per_N": 2.0, "largest_shear_d_pC_per_N": 3.2, "size_of_hydrostatic_d_pC_per_N": 0.5, "largest_longitudinal_g_mV_m_per_N": 21.2, "largest_thickness_coupling_k2_percent": 0.2, "largest_shear_thickness_coupling_k2_percent": 0.3, "largest_clamped_film_e31f_C_per_m2": 0.08, "largest_harvesting_figure_GPa": 0.07, "e_C_per_m2": {"e11": 0.06, "e12": 0.01, "e13": 0.01, "e14": -0.04, "e15": 0.04, "e16": -0.01, "e21": -0.01, "e22": 0.02, "e23": 0.01, "e24": -0.04, "e25": -0.05, "e26": 0.02, "e31": 0.02, "e32": -0.02, "e33": 0.0, "e34": 0.03, "e35": 0.03, "e36": -0.07}, "d_pC_per_N": {"d11": 1.5, "d12": -0.5, "d13": -0.5, "d14": -1.2, "d15": 1.1, "d16": -0.2, "d21": -0.3, "d22": 0.5, "d23": 0.0, "d24": -0.9, "d25": -1.3, "d26": 0.6, "d31": 0.4, "d32": -0.4, "d33": 0.1, "d34": 0.7, "d35": 0.9, "d36": -2.2}}, "structure": {"cell": {"a": 5.717, "b": 5.787, "c": 6.928, "alpha": 113.6, "beta": 113.98, "gamma": 90.07}, "sites": [["Zn", "1a", 0, 0, 0], ["Ga", "1a", 0.2722, 0.7675, 0.4973], ["Ga", "1a", 0.4993, 0.535, 0.9952], ["Te", "1a", 0.0995, 0.1506, 0.7246], ["Te", "1a", 0.868, 0.3905, 0.2714], ["Se", "1a", 0.3942, 0.9025, 0.2544], ["Se", "1a", 0.6319, 0.6291, 0.7386]], "relaxed_in": "r²SCAN+rVV10", "starting_structure": "a calculated one from the Open Quantum Materials Database"}, "ground_state": {"method": "r²SCAN+rVV10", "program": "dft", "energy_above_hull_meV_per_atom": 15, "magnetic_order": "none"}, "notes_on_the_results": {"notes": ["Elastic constants, with the atoms free and no field: C₁₁ = 60.3, C₁₂ = 29.4, C₁₃ = 33.2, C₂₂ = 62.2, C₂₃ = 32.1, C₃₃ = 65.6, C₄₄ = 35.9, C₅₅ = 35.4 and C₆₆ = 33.7 GPa, among others.", "The longitudinal e is largest in size along (x, y, z) = (−0.43, −0.68, 0.59), at −0.11 C/m². Of that, +0.55 comes from the electrons with the atoms held, and −0.66 from the atoms' shifts.", "A plate's most nearly longitudinal thickness vibration has a coupling k² of up to 0.2%, with the plate's normal along (x, y, z) = (0.89, −0.24, 0.39). Along it, the static permittivity with the cell held is 10.7, and the stiffness against stretching is 75 GPa. A shear thickness vibration's k² is up to 0.3%, with the normal along (x, y, z) = (0.29, −0.66, 0.69). Its motion is along (x, y, z) = (0.96, 0.23, −0.18), with an e of 0.10 C/m² in size and a stiffness at zero field of 30.9 GPa. The static permittivity along that normal is 11.3.", "In a film that its substrate holds in the plane, the transverse coefficient e₃₁,f, which is the charge on its faces for a stretch in the plane, is up to 0.08 C/m² in size, with the film's normal along (x, y, z) = (0.78, −0.34, 0.52). With that normal, e₃₁,f is −0.08 C/m² for a stretch along (x, y, z) = (0.60, 0.66, −0.46), against −0.05 for one across that. Of the −0.08, +0.21 comes from the electrons with the atoms held, and −0.29 from the atoms' shifts, to which the vibration at 234 cm⁻¹ (57% Ga and 40% Se, by kinetic energy) gives −0.20. The harvesting figure e₃₁,f²/ε is up to 0.07 GPa, with the normal along (x, y, z) = (0.78, −0.35, 0.51), where the film's relative permittivity is 10.9.", "In size, the largest longitudinal d is 2.0 pC/N, along (x, y, z) = (0.88, −0.26, 0.39). The largest voltage coefficient g of a plate with electrodes on its faces, which is d over the free crystal's permittivity, both along its normal, is 21.2 mV m/N, along (x, y, z) = (0.89, −0.26, 0.37). The largest shear coefficient of any cut is 3.2 pC/N in size, with the field along (x, y, z) = (0.32, −0.68, 0.66), and the shear in a plane that contains the field. The hydrostatic coefficient, which is the polarisation that an equal pressure on all sides gives, is 0.5 pC/N in size.", "The electrons' and the atoms' parts largely cancel, so e and the figures that follow from it are rough.", "A run warned that its k-mesh is coarse for the Berry phase, since the states at two neighbouring points overlap by only 0.80. So e and the figures that follow from it may be off, by an amount that we haven't tested."]}, "run_times": {"this_property": ["r²SCAN+rVV10 finite-difference Γ-point phonons with their ground state (7 atoms, 96 k-points): 2.4 min on 16 vCPUs (AMD EPYC).", "r²SCAN DFPT permittivity and Born charges with their ground state (7 atoms, 96 k-points, 294-point k-mesh for the density and further k-points of its own for the field's response): 2.7 min on 16 vCPUs (AMD EPYC).", "r²SCAN+rVV10 single point with Berry-phase polarisation, 13 runs (7 atoms, 180 k-points): 8 to 15 s each on 16 vCPUs (AMD EPYC), summing to 2.6 min.", "Together these used 2.1 vCPU-hours."]}}